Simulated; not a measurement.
{"formula": "LaTaNbRu2", "space_group": "I-4m2", "property": "plasma frequency and Fermi velocity", "method": {"name": "r²SCAN", "program": "The DFT code and BoltzTraP2 26.3.1", "known_error": "In our tests on 28 metals, its plasma frequencies missed the measured ones by 13% in the median and were mostly too high, most of all in the magnets Fe and FeSn, at 1.7 and 2.6 times the measured."}, "notes": ["BoltzTraP2 interpolated the bands from 3159 irreducible k-points. The sums over the Fermi surface are at 300 K, without spin–orbit coupling. The plasma frequency is Drude's, unscreened. All electrons are taken to have one mean free path λ, which isn't calculated. Correlations that make electrons heavier are left out."], "values": {"plasma_frequency_eV": 3.6, "rms_fermi_velocity_1e5_m_per_s": 3.81, "resistivity_times_mean_free_path_1e-16_ohm_m2": 15.3, "lowest_plasma_frequency_eV": 3.03, "highest_plasma_frequency_eV": 3.85, "resistivity_times_mean_free_path_along_best_axis_1e-16_ohm_m2": 13.8, "resistivity_times_mean_free_path_along_worst_axis_1e-16_ohm_m2": 19.3}, "structure": {"cell": {"a": 4.4, "c": 10.779}, "sites": [["La", "2a", 0, 0, 0], ["Ta", "2c", 0, 0.5, 0.25], ["Nb", "2d", 0, 0.5, 0.75], ["Ru", "4e", 0, 0, 0.3748]], "relaxed_in": "r²SCAN", "starting_structure": "a calculated one from the Alexandria database"}, "ground_state": {"method": "r²SCAN", "program": "dft", "energy_above_hull_meV_per_atom": 86, "magnetic_order": "none"}, "notes_on_the_results": {"notes": ["The plasma frequency is 3.85 eV in the ab plane and 3.03 along c, with a root mean square of 3.60. On their own k-mesh, these sums have 0.71 states per eV and atom at the Fermi level.", "The resistivity times λ is 13.8 × 10⁻¹⁶ Ω m² in the ab plane and 19.3 along c, with a harmonic mean of 15.3."]}, "run_times": {"this_property": ["r²SCAN single point with band energies, 6 runs (5 atoms, 512 k-points): from 13 s (bands at 89 k-points) to 53 s (bands at 320 k-points) on 4 vCPUs (Intel Xeon), summing to 3.8 min.", "r²SCAN single point with band energies, 4 runs (5 atoms, 512 k-points): from 13 s (bands at 1,183 k-points) to 26 s (bands at 1,580 k-points) on 16 vCPUs, summing to 78 s.", "BoltzTraP2, band interpolation and Boltzmann transport, 5 runs (5 atoms, 4 bands): from 3 s (89 irreducible k-points) to 79 s (3,159 irreducible k-points) on 4 vCPUs (AMD EPYC), summing to 99 s.", "Together these used 43 vCPU-minutes."]}}